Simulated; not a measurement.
{"formula": "Na2CaUO4", "space_group": "P2/m", "property": "magnetic ordering temperature, exchange couplings and magnons", "method": {"name": "r²SCAN+U (U = 1 eV on uranium) fit to collinear orders' energies, with a classical Monte Carlo", "program": "The DFT code and UppASD 6.0.2", "known_error": "Our tests had too few crystals with such spins to give its error."}, "notes": ["These values belong to the calculated collinear order, which may well not be the real one, and another order would have others.", "The couplings are from the energies of collinear orders, with the relaxed crystal held. 20 runs were made, in cells of up to 32 atoms. The k-meshes have 24 to 48 points.", "The Curie–Weiss temperature is much rougher than an ordering temperature, and can have the wrong sign where couplings compete.", "With the same couplings, quantum spins S would have mean-field and Curie–Weiss temperatures (S + 1)/S times as large as these classical ones.", "With a U the couplings and magnons may still be too strong. Classical spins order too low, which can hide that in the temperature.", "The remaining notes are on the crystal's structure and ground state.", "The ground state's moments on uranium are the spins alone, without the orbital moments that spin–orbit coupling brings. The real moments on uranium, and their order, may be quite different, or they may vanish.", "In our tests on UO₂, CeO₂ and CeF₃, the gap in r²SCAN+U was about 1 to 3 eV too narrow (against the measured gaps in Chen and Kaltsoyannis, J. Phys. Chem. C 126, 11426, 2022; Lukens et al., Chemical Science, 2023; and Itoh et al., Journal of Luminescence, 2009).", "With spin–orbit coupling a gap in r²SCAN+U is usually too narrow, so it needn't be nearer the real one than the gap without.", "r²SCAN+U can choose the wrong magnetic order, or give one to a crystal that really has none."], "caution": "Some of these results are doubtful; see the notes after them.", "structure": {"cell": {"a": 5.814, "b": 3.505, "c": 5.933, "beta": 108.96}, "sites": [["Na", "1a", 0, 0, 0], ["Na", "1f", 0, 0.5, 0.5], ["Ca", "1e", 0.5, 0.5, 0], ["U", "1g", 0.5, 0, 0.5], ["O", "2m", 0.2888, 0, 0.743], ["O", "2n", 0.2783, 0.5, 0.2696]], "relaxed_in": "r²SCAN+U (U = 1 eV on uranium)", "starting_structure": "a calculated one from the Alexandria database"}, "values": {"curie_temperature_K": null}, "ground_state": {"method": "r²SCAN+U", "program": "dft", "energy_above_hull_meV_per_atom": 29, "magnetic_order": "ferromagnetic", "kind_of_order_is_decided_in_this_method": false}, "notes_on_the_results": {"notes": ["Because of the f moments of U, none of the figures below is given as a value.", "They are fitted to E = −Σ J e·e over pairs of unit vectors, so a positive J favours parallel spins. There are 7 couplings, out to 7.0 Å, which take in those of longer bonds. Of the couplings, 1 is too small to tell from none, and taken as none. The fit misses the energies by 0.01 meV per spin, where those energies span 11 meV per spin. The spins are U 2.0 μB, by the orders' net moments. Spin–orbit coupling is left out, and the functional describes the f moments of U badly, so what follows may be far from the truth.", "The chief couplings in meV, each with the first atom's number of such neighbours: U–U +5.26 (2 at 3.51 Å), +0.07 (2 at 5.81 Å), +0.27 (2 at 5.93 Å), +0.01 (2 at 6.83 Å), +0.05 (4 at 6.89 Å), +0.12 (2 at 7.01 Å).", "All of one atom's couplings add up to: U +11.7 meV.", "In the model this order is stable against every small turn, so no spiral, canting or other order lies lower.", "In a classical Monte Carlo (UppASD) it orders at 16 K, against 45 K in mean field. In one direction its order has next to no stiffness, since its layers or chains are hardly coupled or since couplings cancel, and a lone layer or chain of such spins never quite orders. So the Monte Carlo's figure is only an estimate: the temperature at which the order spreads across the finite sample that was simulated, or across one of its layers. Whether and where the real crystal orders would depend on its anisotropy and on quantum fluctuations, which are left out. The Curie–Weiss temperature is +45 K for these classical spins.", "Magnons, by UppASD's linear spin-wave theory without anisotropy: their band is 22 meV wide, and the stiffness D of ħω = Dq² is 13 meV Å², the geometric mean of three principal values that run from 2.2 to 72. That is an exchange stiffness A of 0.09 pJ/m.", "The remaining notes are on the crystal's structure and ground state.", "The magnetic order is undecided, since the lowest states are too close to rank with confidence."]}, "run_times": {"this_property": ["r²SCAN+U single point, 14 runs (16 atoms, spin-polarised): from 56 s (48 k-points) to 1.7 min (40 k-points) on 4 vCPUs (Intel Xeon), summing to 18 min.", "r²SCAN+U single point, 6 runs (32 atoms, 24 k-points, spin-polarised): 17 s to 1.9 min each on 16 vCPUs (Intel Xeon), summing to 5.0 min.", "UppASD, classical Heisenberg Monte Carlo temperature scan with the model's ground state and spin waves (1 spin and 7 couplings per cell, supercells of some thousands of spins): 18 s on 16 vCPUs (AMD EPYC).", "Together these used 2.6 vCPU-hours."]}}